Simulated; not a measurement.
{"formula": "IrBr2Cl6", "space_group": "C2/c", "property": "band gap", "method": {"name": "HSE06, without phonons or spin–orbit coupling", "program": "The DFT code (and the DFT code for the ground state's spin–orbit coupling)", "known_error": "In our one test on a magnet of a 4d or 5d metal HSE06's gap was about 2 eV wider than the measured one, and in 44 magnetic insulators of 3d metals it missed by 0.7 eV on average."}, "notes": ["Whether the gap is direct is judged in the zone of the magnetic cell, which is twice as large as the crystal's primitive cell and folds its bands.", "Spin–orbit coupling, which is left out, may change this gap.", "An atomic sphere holds only a third to three quarters of a 4d or 5d ion's spin.", "The remaining notes are on the crystal's structure and ground state.", "The magnetic orders were compared without spin–orbit coupling, which is strong on Ir, and can change which is lowest.", "r²SCAN+rVV10 can choose the wrong magnetic order, or give one to a crystal that really has none."], "caution": "The crystal's structure or ground state is in some doubt; see the notes after the results.", "values": {"band_gap_eV": 0.96, "gap_type": "indirect, but nearly direct", "least_direct_gap_eV": 0.98, "band_gap_with_spin_orbit_eV": null, "sizes_of_the_largest_moments_within_atomic_spheres_μB": {"Ir": 0.51, "Cl": 0.11}}, "structure": {"cell": {"a": 12.55, "b": 11.724, "c": 6.524, "beta": 98.55}, "sites": [["Ir", "4e", 0, 0.0725, 0.25], ["Br", "8f", 0.1398, 0.4998, 0.6703], ["Cl", "8f", 0.0964, 0.0723, 0.9601], ["Cl", "8f", 0.1134, 0.2025, 0.4191], ["Cl", "8f", 0.1367, 0.3525, 0.9168]], "relaxed_in": "r²SCAN+rVV10", "starting_structure": "a calculated one from the Alexandria database"}, "ground_state": {"method": "r²SCAN+rVV10", "program": "The DFT code, and the DFT code for spin–orbit coupling, in r²SCAN's locally collinear form", "energy_above_hull_meV_per_atom": 54, "band_gap_eV": 0.18, "band_gap_with_spin_orbit_eV": 0.15, "magnetic_order": "antiferromagnetic", "kind_of_order_is_decided_in_this_method": false}, "notes_on_the_results": {"notes": ["HSE06 with spin–orbit coupling isn't set up here for magnets. The change that the coupling makes in r²SCAN+rVV10 would leave a gap of 0.92 eV, but what it does to this partly filled shell there needn't hold in HSE06.", "The remaining notes are on the crystal's structure and ground state.", "Started from a learned potential's guess instead, DFT relaxes the crystal into another form, with space group C2/c and 27.09 Å³ per atom, which is 11 meV per atom lower, and which the energy above the hull doesn't count.", "The magnetic order is undecided, since the lowest states are too close to rank with confidence.", "The two runs' gaps are 0.15 eV with the coupling and 0.19 eV without it. The gap with the coupling is given as it stands, so its difference from the ground state's own gap includes the change of PAW data. The spins' common axis was held where it started, and another may be lower in energy.", "With spin–orbit coupling, Ir's spin density can point many ways within each atom, and r²SCAN has no unique form for that. The run with it takes the locally collinear form, which follows the spin's direction at each point. The gap and Ir's spin can depend strongly on that choice, and on the code. The projected form, which is the DFT code's default and takes only the spin along one axis, tends to give narrower gaps, and the multicollinear form wider ones. None is known to be the most accurate."]}, "run_times": {"this_property": ["HSE06 single point with band energies, 3 runs (36 atoms, 6 k-points, spin-polarised): from 1.7 min (bands at 7 k-points) to 2.2 min (bands at 8 k-points) on 32 vCPUs (Intel Xeon), summing to 5.7 min.", "PBEsol+U single point, 5 runs (36 atoms, 4 k-points, spin-polarised): 20 to 55 s each on 4 vCPUs (Intel Xeon), summing to 3.5 min.", "PBEsol+U search for the lowest filling of the orbitals (36 atoms, 4 k-points, spin-polarised, light settings): 5.9 min on 4 vCPUs (Intel Xeon).", "Together these used 3.6 vCPU-hours."]}}